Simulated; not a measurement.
{"formula": "Cu2NiSe3", "space_group": "Cc", "property": "magnetic ground state among collinear orders", "method": {"name": "r²SCAN", "program": "dft", "known_error": "On metals of V to Ni other than oxides and halides in our tests, it told rightly whether a magnet has a net moment or is an antiferromagnet in 82 of 96, made strong magnets' net moments 14% too large on average, and gave moments to 13 of 22 that have no magnetic order. Its competing phases and elements may have used any of our builds. Put on one zero, their energies agreed within 0.13 meV per atom in nine of ten, but about one magnetic run in fifty ended in another state."}, "notes": ["The moments are spins alone, and a site's is that within a sphere whose radius is about 0.4 of its atom's shortest bond.", "A label such as Se2 counts that element's sites, in the structure's order.", "Plain r²SCAN's moments in the antiferromagnetic metals that we tested were about right where the measured ones are large, but 1 to 2 μB too high where those are about 2 μB or less. Plain r²SCAN also gives moments, small or large, to many metals that have no magnetic order.", "Without a U, r²SCAN can turn an insulating sulfide or selenide with moments into a metal, as r²SCAN did GaV₄S₈ in our tests, though most such metals had no gap in HSE06 either."], "caution": "Some of these results are doubtful; see the notes after them.", "structure": {"cell": {"a": 6.603, "b": 11.523, "c": 6.614, "beta": 108.94}, "sites": [["Cu", "4a", 0, 0.0839, 0], ["Cu", "4a", 0.0016, 0.2506, 0.5018], ["Ni", "4a", -0.0014, 0.4164, 0.0032], ["Se", "4a", 0.1204, 0.4217, 0.3715], ["Se", "4a", 0.1229, 0.2547, 0.8799], ["Se", "4a", 0.1313, 0.0839, 0.3779]], "relaxed_in": "r²SCAN", "starting_structure": "a calculated one from the Alexandria database"}, "values": {"magnetic_order": "antiferromagnetic", "kind_of_order_is_decided_in_this_method": true, "net_moment_μB_per_formula_unit": 0.0, "site_moments_μB": {"Ni": [0.92, -0.92], "Se2": [0.05, -0.05], "Se3": [0.05, -0.05]}, "list_of_orders": [{"order": "the ground state's order (spins opposed in all of the Ni–Ni pairs at 3.85 Å, half at 5.39 Å, half at 6.62 Å and none at 6.66 Å)", "energy_meV_per_magnetic_atom": -26}, {"order": "spins opposed in all of the Ni–Ni pairs at 3.85 Å, none at 5.39 Å, 2/3 at 6.62 Å and none at 6.66 Å", "energy_meV_per_magnetic_atom": -18.6}, {"order": "spins opposed in all of the Ni–Ni pairs at 3.85 Å, all at 5.39 Å, 1/3 at 6.62 Å and none at 6.66 Å", "energy_meV_per_magnetic_atom": -16.9}, {"order": "spins opposed in half of the Ni–Ni pairs at 3.85 Å, half at 5.39 Å, 1/6 at 6.62 Å and all at 6.66 Å", "energy_meV_per_magnetic_atom": -11.0}, {"order": "parallel spins (0.7 μB on Ni)", "energy_meV_per_magnetic_atom": 0}]}, "ground_state": {"method": "r²SCAN", "program": "dft", "energy_above_hull_meV_per_atom": 55}, "notes_on_the_results": {"notes": ["By their coarse meshes of k-points, the list's energies can be several meV off.", "Spins are opposed in all of the Ni–Ni pairs at 3.83 Å and in half at 5.43 Å. The spins form alternating (1 1 −2) layers, 3.1 Å apart.", "This is the lowest state found from 11 collinear starts. The list's distances and energies, per Ni, are from rougher runs with fewer k-points, on the structure relaxed from parallel spins. With the two compared states relaxed and with the full k-points, this state lies 33 meV per Ni below parallel spins. The list leaves out further states, from −7.6 up.", "In its magnetic order, a distortion strains the crystal by up to 0.2% and shifts atoms by up to 0.01 Å, which is averaged out in the structure that is given."]}}